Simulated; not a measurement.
{"formula": "Si3N4", "crystal": "β-Si3N4", "space_group": "P6_3/m", "property": "how much a point defect lowers the lattice thermal conductivity", "of": {"defect": "Fe between the atoms", "charge": 2, "unpaired_electrons": 4, "masses_amu": {"Fe": 55.8}, "1e20_per_cm3_as_percent_of_the_atoms": 0.1}, "series": ["Defects between the atoms in β-Si3N4, at a charge of +2, as scatterers of heat", "Fe between the atoms in β-Si3N4, at each charge, as a scatterer of heat", "Fe between the atoms in different crystals, at a charge of +2, as a scatterer of heat"], "method": {"programs": "VASP 6.6.1 for the forces, phono3py 4.13 for three-phonon scattering and the Boltzmann equation, FourPhonon 1.3 for four-phonon scattering, and our own scripts for the sum over the three lowest branches, isotope scattering (by Tamura's formula), relaxations, force constants and T-matrix", "steps": ["The defect's spin and starting structure were taken from a separate search of ours in VASP, among several structures.", "It was relaxed in r²SCAN in supercells of 84 and 210 sites, and from r²SCAN's structure in HSE06 and in PBEsol in 84, each at that method's own lattice constants, in a uniform background charge, with its spin held. Its distances and stretching constants are given for the large supercell in r²SCAN, and for the small one in the other two.", "In each of those, force constants were calculated for the guest and its first neighbours, and for any far-moved or spin-bearing atoms and their neighbours, by moves of ±0.02 Å, with symmetry used for equivalent atoms. In r²SCAN's small supercell that was done for the nearest 19 atoms, out to about the second neighbours, and every method takes the outer ones' part from there. HSE06 and PBEsol take the change from the small supercell to the large one from r²SCAN. Further out, to about 9 Å, the change in the force constants comes from the defect's strain and the pure crystal's third-order constants.", "Each phonon's rate of scattering is the T-matrix's, which holds to all orders for one defect in an endless crystal (after Mingo and others, 2010). It's averaged over the defect's orientations, multiplied by the concentration, and added to the phonon's other rates. A rate that is given for a frequency is a weighted mean over the phonons within about 12% of it, each scaled to it as the fourth power (or within about 20% and as the square, for the pure crystal's). So near a sharp resonance it can be far from the rate at that very frequency. Mass and bonds interfere, so their separate parts don't add up to the whole. A resonance here is a frequency at which one scattering channel's phase shift rises through an odd multiple of π/2, where that channel scatters as strongly as it can. It may be sharp or very broad, and is counted only if the shift goes on by at least 0.1π before it falls back. The shifts are found with the crystal's spectrum smoothed over about 0.2% of its highest frequency, so a resonance that needs a sharper feature of that spectrum, such as a flat band's edge, isn't counted. In 200 tests on coarser grids of frequencies and wavevectors, 96% gave the same result within 3%. In the others the lowest resonance moved by up to 60%, or was found on only one grid.", "The pure crystal was relaxed in each method, at 0 K and with no thermal expansion. HSE06's was relaxed in r²SCAN with the hybrid's change in the forces and stress added, as found in a supercell of 84 atoms.", "Its harmonic force constants come from moving each atom by ±0.02 Å, in r²SCAN in a supercell of 210 atoms. HSE06's and PBEsol's are those, plus the method's own difference from r²SCAN in 84 atoms. Each supercell has one k-point, away from Γ, and a cutoff of 420 eV. The dipoles' long-range part has VASP's Born charges in PBEsol, and the electronic permittivity in r²SCAN from our DFT code. It's multiplied by 1.01 in HSE06 and 0.93 in PBEsol, as fitted to their distant force constants.", "Its third- and fourth-order constants were fitted to the forces in small, randomly shaken supercells, in r²SCAN and in PBEsol. HSE06 has no fit of its own. It takes r²SCAN's, with the third order multiplied by 1.01, the ratio of the two methods' cubic forces in one shaken supercell.", "The conductivity is the lattice's alone, with three-phonon, four-phonon and natural isotope scattering, and is a mean over directions unless one is named. Relaxation times were summed over a mesh of 1,701 wavevectors, except in the three lowest branches, which our own script summed over 6,000 distinct ones that crowd towards Γ. There the three- and four-phonon rates are interpolated, with the three-phonon ones near Γ calculated on meshes two and four times as fine. For longer waves than were calculated, both are taken to fall as the square of the frequency. What the full solution of the Boltzmann equation adds to the relaxation times' result was taken from a mesh of 275 wavevectors, and the tunnelling between branches was added."], "known_error": "This method missed our pass mark against measurements at 300 K. For 11 impurities that give few free carriers, r²SCAN's added thermal resistivity is typically off by a factor of 1.6, either way, where the mark was 1.5. The worst three are off by 2.5 to 3, and the conductivity itself typically by 22%. Of 21 pairs of their samples that differ clearly, 15 are in the right order. A twelfth impurity gave no result. No interstitial is in that check. It's much worse for dopants that give free carriers. For five in Si, 3C-SiC and GaN, the measured added resistivity is typically four times r²SCAN's, and can be far more, probably because the carriers' own scattering is left out. So these values aren't those of a crystal with that many free carriers. The change in the force constants is cut off beyond the nearest atoms, in every method alike. Against r²SCAN's own forces for a frozen sound wave, on ten dopants, that put the bonds' part of the scattering off by about 10% in the middle of the acoustic band, and by a typical factor of 1.5 (2.7 at worst) at the lowest frequencies tested, either way. Against published calculations of 12 defects, r²SCAN's added resistivity is within 40% for nine. For three shallow dopants it's about two to four times smaller than theirs, which we haven't explained."}, "results": {"r²SCAN": {"mean_conductivity_at_300_K_without_free_carriers_W_per_m_K": {"pure": 208, "1e17 per cm³": 208, "1e18 per cm³": 206, "1e19 per cm³": 192, "1e20 per cm³": 135, "1e21 per cm³": 50.4}, "defects_per_cm3_that_lower_it_by": {"a tenth": 1.4e+19, "half": 2.2e+20}, "with_1e20_defects_per_cm3": {"fall_at_300_K_percent": 35, "added_thermal_resistivity_at_300_K_m_K_per_kW": 2.6, "conductivity_at_300_K_with_part_of_the_scattering_W_per_m_K": {"the change of the bonds alone, as if the guest had no mass": 145}, "other_conductivities_W_per_m_K": {"across c, at 300 K": {"pure": 143, "with_defects": 96.5}, "along c, at 300 K": {"pure": 337, "with_defects": 213}, "at 200 K": {"pure": 395, "with_defects": 199}, "at 400 K": {"pure": 137, "with_defects": 101}, "at 600 K": {"pure": 80.8, "with_defects": 66.0}, "with boundaries that limit free paths to 20 nm, at 300 K": {"pure": 25.1, "with_defects": 22.3}, "with boundaries that limit free paths to 100 nm, at 300 K": {"pure": 66.8, "with_defects": 51.7}, "with boundaries that limit free paths to 1000 nm, at 300 K": {"pure": 143, "with_defects": 93.6}}, "below_which_half_of_the_heat_is_carried_by_relaxation_times_at_300_K": {"frequency_THz": {"pure": 5.0}, "free_path_nm": {"pure": 260}}, "mean_scattering_rates_of_phonons_at_300_K_per_ns": {"2 THz": {"by_the_defects": 1.2, "by_their_bonds_alone": 0.59, "in_the_pure_crystal": 5.8}, "3 THz": {"by_the_defects": 9.2, "by_their_bonds_alone": 7.4, "in_the_pure_crystal": 13}, "4 THz": {"by_the_defects": 24, "by_their_bonds_alone": 7.7, "in_the_pure_crystal": 17}, "6 THz": {"by_the_defects": 24, "by_their_bonds_alone": 40, "in_the_pure_crystal": 37}, "8 THz": {"by_the_defects": 43, "by_their_bonds_alone": 60, "in_the_pure_crystal": 52}, "12 THz": {"by_the_defects": 37, "by_their_bonds_alone": 60, "in_the_pure_crystal": 86}}}, "lowest_resonance": {"frequency_THz": 1.5}, "the_guest's_neighbours": [{"to": "4 N", "distance_Å": 2.38, "stretching_constant_eV_per_Å2": -0.7}, {"to": "2 N", "distance_Å": 2.4, "stretching_constant_eV_per_Å2": -0.6}], "principal_stiffnesses_against_moving_that_atom_alone_eV_per_Å2": {"Fe": [1.6, 6.7, 6.9]}}, "HSE06": {"no_result": "No steady minimum was found in HSE06, in the small supercell. The last of the 3 structures whose force constants were calculated had another state of the electrons when it was calculated again from fresh orbitals. "}, "PBEsol": {"no_result": "Relaxed in PBEsol, in the small supercell, its highest filled level reaches the lowest empty one of that spin. Its vibrations would then mix those levels, which force constants don't describe."}}, "agreement": "Fewer than two methods gave a result, so there's nothing to compare.", "structure": {"host": {"cell_in_Å": {"r²SCAN": {"a": 7.605, "c": 2.906}, "HSE06": {"a": 7.598, "c": 2.902}, "PBEsol": {"a": 7.626, "c": 2.911}}, "sites_in_r²SCAN": [["Si", "6h", 0.1754, 0.406, 0.25], ["N", "2c", 0.3333, 0.6667, 0.25], ["N", "6h", 0.3303, 0.299, 0.25]], "starting_structure": "a measured one from the Crystallography Open Database"}, "the_guest's_place_in_r²SCAN_as_fractions_of_the_cell": [0.0, 0.0, 0.0], "nearby_atoms_in_r²SCAN_in_Å_from_the_guest_with_x_along_a_and_y_in_the_plane_of_a_and_b": [["Fe", 0.0, 0.0, 0.0], ["N", 1.3, 1.85, 0.71], ["N", -1.3, -1.85, -0.71], ["N", -2.27, 0.2, 0.71], ["N", 2.26, -0.2, -0.71], ["N", 0.97, -2.07, 0.72], ["N", -0.97, 2.07, -0.72], ["Si", 2.48, -1.17, 0.75], ["Si", -2.25, -1.56, 0.75], ["Si", -0.24, 2.73, 0.74], ["Si", -2.48, 1.17, -0.75], ["Si", 0.24, -2.73, -0.75], ["Si", 2.25, 1.56, -0.76], ["N", 2.4, -0.21, 2.18], ["N", -1.01, 2.18, 2.18], ["N", -2.4, 0.21, -2.19], ["N", 1.01, -2.18, -2.18], ["N", -1.39, -1.98, 2.19], ["N", 1.38, 1.98, -2.19]]}, "notes": {"on all the methods": ["These values are for this defect alone, spread at random, with no clusters or precipitates. The higher concentrations may be far more than the crystal can dissolve.", "A charged defect comes with free carriers or with other defects that balance its charge, and their own scattering is left out, as is any heat that carriers conduct. For a shallow dopant, the free carriers can scatter more than the dopant does.", "The charge's pull on the ions is included only within the supercell. In 16 tests in r²SCAN, carrying it on to 11 Å by Coulomb's law typically raised the added resistivity by about 10% (from −4 to +21%), so it's probably a little low here, unless other charges screen that pull. The rates at the lowest frequencies typically rose by half, and at most nearly threefold, while some others fell. In 56 more tests it moved the lowest resonance by over 10% in about a tenth, and at most by a factor of two.", "Scattering by the defect's spin, or by its hopping between equivalent distortions, is left out.", "Spin–orbit coupling is left out.", "In r²SCAN, the added resistivity at 1e20 per cm³ changes by 0.88% without the finest mesh of wavevectors, by relaxation times, and by 8% if the second neighbours' own force constants come from the strain alone.", "Our conductivity of pure β-Si3N4 is about twice the measured one in r²SCAN and HSE06, and 1.5 times in PBEsol. Li and others (1999) found 69 W/(m K) across c and 180 along it, in single grains of a ceramic, and Tatsumi, Togo and Tanaka (arXiv:1612.08480), who quote that, calculated nearly the same. We haven't explained the gap, though fresh force constants in PBEsol gave our own value again within 5%. So our conductivities, and the shares by which defects lower them, may be much too high.", "The pure crystal's own force constants and scattering rates were calculated once beforehand, in 600 core-hours, which the runs below leave out.", "VASP prints its BRMIX warning once in a charged cell's first, rough run, since that starts from neutral atoms' density. That one is harmless."], "on r²SCAN": ["The guest is held so loosely that it would move by 0.21 Å (root mean square) along its softest direction at 300 K, against 0.07 Å in the pure crystal. Harmonic force constants describe that poorly, so these values are rough.", "Its own relaxation ended with its electrons in a state that a run from fresh orbitals didn't find. Relaxed again from fresh orbitals, it ended 0.001 eV higher, and that is the structure used."]}, "run_times": ["r²SCAN relaxation in VASP, 3 runs (85 atoms): 1,508 to 1,643 s each on 16 vCPUs (AMD EPYC, Intel Xeon).", "r²SCAN force constants in VASP, 4 runs (85 atoms): 3,455 to 7,499 s each on 16 vCPUs (AMD EPYC, Intel Xeon).", "the change in the force constants, and the supercell's stability, 2 runs: 1 to 2 s each on 4 vCPUs (AMD EPYC, Intel Xeon).", "r²SCAN relaxation in VASP, 3 runs (211 atoms): 4,062 to 15,871 s each on 32 vCPUs (AMD EPYC, Intel Xeon).", "r²SCAN force constants in VASP, 8 runs (211 atoms): 7,257 to 19,059 s each on 32 vCPUs (AMD EPYC, Intel Xeon).", "the T-matrix, and the Boltzmann equation in phono3py: 174 s on 16 vCPUs (AMD EPYC).", "the scattering's phase shifts, for any resonances: 68 s on 16 vCPUs (AMD EPYC).", "HSE06 relaxation in VASP, 4 runs (85 atoms): 2,747 to 8,165 s each on 32 vCPUs (AMD EPYC, Intel Xeon).", "HSE06 single point, with the orbitals' phases, in VASP, 2 runs (85 atoms): 2,364 to 2,474 s each on 32 vCPUs (Intel Xeon).", "HSE06 force constants in VASP, 2 runs (85 atoms): 14,341 to 18,013 s each on 32 vCPUs (AMD EPYC, Intel Xeon).", "PBEsol relaxation in VASP (85 atoms): 1,173 s on 16 vCPUs (AMD EPYC)."]}